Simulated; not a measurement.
{"material": "amorphous SiO₂/largely crystalline HfO₂ with an oxide layer of 75% Nb and 25% Ge", "family": "dipole layers between amorphous silica and largely crystalline hafnia", "design": {"dopant": "Ge", "codopant": "Nb", "share": 75}, "added_cations_1e14_per_cm2": {"Ge": 1.81, "Nb": 5.44}, "method": "Learned potentials made this structure. NEP89 quenched the two films, and PET-MAD relaxed them, and then, with every mass set to 25 u, melted the middle of the stack at 5000 K, held it at 3200 K for 4.5 ps, cooled it to 1400 K in 9 ps and then to 100 K, and relaxed it. r²SCAN at 500 eV (PAW, Γ point, dipole correction) then relaxed it for up to 12 steps, towards 0.12 eV/Å. Atoms tagged 0 stayed where the potentials put them, and those tagged 2 moved as one body. The undoped stacks' and crystalline oxides' values were calculated beforehand in the DFT code, with the same PAW files. A threshold shift is the vacuum step of a blank, which is the same stack with a layer of HfO₂, less this stack's.", "check_against_measurements": "This method missed its check: for six elements, differences between mean shifts were 0.32 V off, where 0.25 was allowed and predicting no change gives 0.44. That supports a large change's direction, and not its size. The other quantities are unchecked. No measured shift was compared for Ge. No measured shift was compared for Nb.", "limits": "There is no silicon channel, gate metal or fixed charge, and the layer was put at the interface by hand. The potentials have no explicit long-range electrostatics. PET-MAD's energies favour large dipoles more than r²SCAN's do, so it probably exaggerates differences between layers. The slab's free faces can set its gap. The melt's height is fixed by an assumed volume for each oxide, which the added thickness mostly repeats.", "note": "This is one small glass. Its step scatters from glass to glass by 0.6 to 1.2 V, depending on the layer, so only the mean of many is a prediction. A state's shares are as the DFT code divides it among the atoms, and another division would give other shares.", "zero_of_the_shifts": "The blank only adds HfO₂ to HfO₂, which should shift nothing, yet its vacuum step lies 0.26 ± 0.05 V from that of the stack with no layer, for an unknown cause. So the zero of these shifts is unsure by about that much, and those from the blank were mostly more negative than the measured ones. This layer's mean shift is negative from the blank and positive from the stack with no layer, so the calculation doesn't show which way it moves a threshold.", "threshold_shift_of_all_cells_V": {"mean": -0.16, "standard_error": 0.061, "cells": 126, "mean_from_the_stack_with_no_layer": 0.1}, "left_out_of_the_mean_because": "the gap was under 0.2 eV", "r2SCAN": {"vacuum_step_hafnia_less_silica_eV": 0.248, "slab_gap_eV": 0.018, "highest_filled_state_shares": {"O": 0.95, "Si": 0.0, "Hf": 0.04, "Nb": 0.0, "Ge": 0.0}, "lowest_empty_state_shares": {"O": 0.44, "Si": 0.03, "Hf": 0.0, "Nb": 0.0, "Ge": 0.53}, "threshold_shift_V": -1.599, "largest_force_left_eV_per_angstrom": 0.086, "dopants": {"Ge": {"effective_coordination_number": 3.5, "oxygen_bond_angstrom": 1.755, "share_of_its_oxygens_on_Si": 0.43, "share_of_its_oxygens_on_Hf": 0.43}, "Nb": {"effective_coordination_number": 4.64, "oxygen_bond_angstrom": 1.916, "share_of_its_oxygens_on_Si": 0.15, "share_of_its_oxygens_on_Hf": 0.74}}, "Si_O_Si_bridges": 44, "oxygens_on_one_Si": 8, "O_O_bonds": 0}, "structure_from_the_learned_potentials": {"cell_angstrom": [10.5, 10.5, 30.0], "elements": "O O O O Si O O Si O Si O Si O O O O O Si Si O O Si Si Si O Si O O O Si O O O Si Si O O O Si O Si O O Si O Si O O Si O O O O O Si O O O O O O Si O Si Si O O O Si O O Si O O Hf O O O O O Hf O Hf Hf O O O Hf Hf O Hf Hf O O Hf Hf O O O O O O O O O Hf O O Hf Hf O O O O O O O Hf O O O Hf Hf Hf O Hf Hf O O O Hf O O O Hf O O O Hf O Hf O Hf O O O O O O O Nb O Nb O O O O Nb Ge O Nb Nb O O O Ge O O O Nb O", "tags": "111010101100111010101010011111110101000001110000000000011001110011110001112212122212112122222111111122121221212212112121112111222212211221112122111111111111111111111111111", "positions_angstrom": [[2.36, 5.735, 11.842], [7.767, 8.389, 9.815], [3.148, 7.796, 16.626], [5.884, 2.443, 5.726], [0.743, 1.838, 11.673], [0.564, 1.267, 5.641], [7.182, 1.797, 12.176], [8.22, 1.629, 8.526], [8.799, 6.082, 9.714], [2.895, 6.04, 10.352], [4.979, 0.571, 7.491], [3.121, 4.092, 7.909], [6.627, 9.636, 11.909], [0.461, 9.305, 9.933], [0.894, 0.246, 12.241], [8.508, 2.124, 5.486], [9.185, 9.312, 11.855], [9.2, 8.319, 6.103], [1.583, 8.414, 9.19], [8.0, 7.351, 5.497], [5.754, 0.86, 10.114], [5.835, 0.018, 8.744], [7.788, 8.592, 11.425], [1.862, 1.843, 9.003], [3.276, 1.653, 5.857], [4.287, 8.042, 9.176], [9.822, 2.386, 12.219], [3.231, 4.805, 9.376], [10.214, 5.945, 12.044], [1.131, 6.591, 12.51], [8.159, 4.319, 11.599], [1.646, 6.872, 9.708], [7.012, 6.582, 7.774], [8.742, 5.823, 11.343], [3.934, 6.487, 6.396], [3.051, 9.049, 9.458], [9.583, 1.3, 7.723], [5.411, 6.386, 5.701], [4.66, 1.943, 6.676], [0.157, 7.94, 5.454], [6.974, 6.236, 6.173], [1.164, 8.171, 12.104], [0.635, 1.749, 10.051], [8.376, 2.697, 11.525], [1.915, 0.639, 7.912], [9.534, 1.0, 6.119], [1.792, 3.168, 8.041], [2.84, 7.321, 5.536], [8.152, 7.243, 8.734], [7.395, 0.229, 8.338], [2.162, 9.77, 5.651], [4.149, 7.168, 7.837], [7.429, 4.682, 5.855], [3.195, 5.057, 6.621], [1.643, 8.293, 6.034], [1.638, 4.361, 15.276], [4.251, 6.966, 10.396], [9.048, 9.944, 5.852], [7.467, 2.858, 7.768], [7.811, 7.04, 11.973], [8.459, 2.162, 10.005], [6.061, 0.686, 11.708], [4.41, 3.12, 7.765], [1.981, 0.748, 6.266], [2.349, 2.892, 15.419], [3.216, 1.725, 9.879], [5.552, 8.968, 8.973], [10.162, 2.675, 18.335], [7.337, 3.072, 6.16], [9.196, 7.953, 7.706], [1.437, 8.235, 7.63], [0.257, 9.371, 11.549], [8.437, 0.855, 19.893], [9.286, 3.88, 15.975], [2.135, 0.452, 24.118], [0.382, 6.85, 24.542], [5.41, 0.498, 16.782], [2.138, 9.699, 22.534], [7.273, 3.471, 20.79], [5.636, 9.706, 22.53], [9.134, 0.453, 24.116], [5.635, 7.179, 22.731], [9.172, 9.486, 20.124], [5.635, 0.456, 24.115], [7.386, 8.714, 20.966], [5.029, 3.345, 18.74], [5.635, 1.929, 22.725], [8.973, 2.716, 19.985], [7.386, 8.293, 23.014], [7.386, 4.41, 24.487], [5.635, 5.705, 24.119], [0.387, 3.038, 23.016], [3.886, 4.41, 24.491], [1.581, 2.504, 16.795], [9.559, 9.318, 16.305], [0.951, 1.051, 18.247], [5.745, 0.785, 19.382], [3.572, 5.506, 20.08], [0.702, 0.419, 20.161], [8.458, 7.723, 16.554], [0.385, 4.408, 24.487], [9.136, 7.174, 22.721], [0.239, 3.169, 20.928], [7.388, 6.853, 24.541], [10.11, 9.795, 18.222], [7.386, 3.042, 23.013], [2.135, 7.171, 22.728], [1.017, 0.049, 16.352], [3.884, 8.291, 23.018], [7.395, 7.12, 18.088], [7.386, 9.66, 24.489], [0.384, 9.658, 24.485], [4.062, 5.702, 14.906], [2.135, 1.921, 22.726], [5.95, 6.386, 19.665], [3.805, 0.479, 20.849], [3.883, 6.851, 24.546], [5.516, 4.525, 20.339], [9.136, 1.924, 22.727], [3.982, 8.385, 20.829], [3.912, 3.158, 20.954], [1.968, 4.237, 20.438], [3.885, 3.042, 23.016], [4.034, 6.877, 18.65], [4.886, 8.732, 18.37], [2.248, 9.625, 20.367], [2.135, 5.702, 24.12], [5.635, 4.457, 22.532], [3.885, 1.601, 24.542], [3.887, 9.66, 24.491], [7.135, 0.644, 17.8], [7.384, 1.603, 24.54], [9.133, 9.702, 22.531], [3.212, 5.328, 17.345], [5.634, 9.486, 20.302], [9.136, 4.451, 22.53], [0.385, 1.6, 24.545], [0.414, 8.509, 20.852], [0.404, 4.188, 17.019], [8.319, 0.269, 16.235], [9.135, 5.704, 24.114], [7.404, 9.266, 18.618], [0.386, 8.288, 23.013], [2.138, 4.45, 22.535], [0.728, 5.943, 21.02], [8.187, 5.23, 18.108], [2.854, 0.257, 18.541], [0.04, 9.267, 14.464], [0.895, 5.03, 18.824], [1.84, 1.758, 14.381], [3.983, 1.777, 19.444], [3.92, 3.048, 15.662], [4.776, 4.735, 16.254], [5.79, 8.548, 15.563], [4.614, 1.045, 12.365], [2.246, 2.605, 19.191], [0.682, 6.326, 16.735], [1.547, 10.386, 14.594], [7.874, 3.934, 16.969], [9.184, 7.418, 19.294], [0.488, 6.84, 19.502], [2.26, 6.381, 15.758], [3.234, 9.726, 14.865], [5.608, 6.261, 17.238], [2.101, 7.833, 19.075], [3.758, 2.473, 11.445], [7.65, 2.592, 18.081], [2.05, 2.673, 12.083], [1.466, 6.724, 14.076], [4.551, 9.356, 16.402], [6.516, 4.058, 15.899]]}, "structure_after_r2SCAN": {"cell_angstrom": [10.5, 10.5, 30.0], "elements": "O O O O Si O O Si O Si O Si O O O O O Si Si O O Si Si Si O Si O O O Si O O O Si Si O O O Si O Si O O Si O Si O O Si O O O O O Si O O O O O O Si O Si Si O O O Si O O Si O O Hf O O O O O Hf O Hf Hf O O O Hf Hf O Hf Hf O O Hf Hf O O O O O O O O O Hf O O Hf Hf O O O O O O O Hf O O O Hf Hf Hf O Hf Hf O O O Hf O O O Hf O O O Hf O Hf O Hf O O O O O O O Nb O Nb O O O O Nb Ge O Nb Nb O O O Ge O O O Nb O", "tags": "111010101100111010101010011111110101000001110000000000011001110011110001112212122212112122222111111122121221212212112121112111222212211221112122111111111111111111111111111", "positions_angstrom": [[2.283, 5.638, 11.853], [7.701, 8.353, 9.813], [2.4, 6.925, 16.922], [5.884, 2.443, 5.726], [0.645, 1.622, 11.737], [0.564, 1.267, 5.641], [7.161, 1.702, 12.19], [8.22, 1.629, 8.526], [8.762, 6.045, 9.684], [2.865, 5.978, 10.384], [4.979, 0.571, 7.491], [3.121, 4.092, 7.909], [6.548, 9.527, 11.909], [0.354, 9.069, 9.951], [0.715, 0.039, 12.124], [8.508, 2.124, 5.486], [9.084, 9.122, 11.884], [9.2, 8.319, 6.103], [1.546, 8.309, 9.194], [8.0, 7.351, 5.497], [5.74, 0.838, 10.135], [5.835, 0.018, 8.744], [7.691, 8.453, 11.432], [1.862, 1.843, 9.003], [3.276, 1.653, 5.857], [4.248, 8.017, 9.202], [9.779, 2.312, 12.241], [3.244, 4.75, 9.402], [10.12, 5.769, 11.957], [0.992, 6.362, 12.596], [8.048, 4.216, 11.544], [1.632, 6.768, 9.678], [7.012, 6.582, 7.774], [8.645, 5.716, 11.294], [3.934, 6.487, 6.396], [2.984, 8.992, 9.513], [9.583, 1.3, 7.723], [5.411, 6.386, 5.701], [4.66, 1.943, 6.676], [0.157, 7.94, 5.454], [6.974, 6.236, 6.173], [1.012, 7.981, 12.282], [0.688, 1.765, 10.106], [8.344, 2.617, 11.537], [1.915, 0.639, 7.912], [9.534, 1.0, 6.119], [1.792, 3.168, 8.041], [2.84, 7.321, 5.536], [8.152, 7.243, 8.734], [7.395, 0.229, 8.338], [2.162, 9.77, 5.651], [4.149, 7.168, 7.837], [7.429, 4.682, 5.855], [3.195, 5.057, 6.621], [1.643, 8.293, 6.034], [0.931, 3.573, 15.464], [4.21, 6.927, 10.413], [9.048, 9.944, 5.852], [7.467, 2.858, 7.768], [7.675, 6.893, 11.93], [8.464, 2.079, 10.023], [6.082, 0.583, 11.705], [4.41, 3.12, 7.765], [1.981, 0.748, 6.266], [1.645, 2.111, 15.663], [3.234, 1.726, 9.897], [5.485, 8.987, 9.003], [9.423, 1.848, 18.617], [7.337, 3.072, 6.16], [9.196, 7.953, 7.706], [1.437, 8.235, 7.63], [0.147, 9.138, 11.558], [7.693, -0.033, 20.133], [8.598, 2.916, 16.213], [1.325, -0.499, 24.452], [-0.428, 5.9, 24.876], [4.546, -0.278, 17.319], [1.328, 8.748, 22.868], [6.482, 2.541, 21.114], [4.826, 8.755, 22.864], [8.324, -0.498, 24.45], [4.825, 6.228, 23.065], [8.373, 8.563, 20.421], [4.825, -0.495, 24.449], [6.599, 7.773, 21.299], [4.267, 2.355, 19.114], [4.825, 0.978, 23.059], [8.172, 1.846, 20.256], [6.576, 7.342, 23.348], [6.576, 3.46, 24.821], [4.825, 4.754, 24.453], [-0.424, 2.088, 23.35], [3.076, 3.459, 24.825], [0.924, 1.73, 17.07], [8.76, 8.514, 16.586], [0.187, 0.225, 18.605], [5.016, -0.148, 19.854], [2.773, 4.551, 20.331], [-0.089, -0.516, 20.464], [7.726, 6.885, 16.832], [-0.425, 3.458, 24.821], [8.326, 6.223, 23.055], [-0.575, 2.251, 21.24], [6.578, 5.902, 24.875], [9.306, 8.896, 18.505], [6.576, 2.092, 23.347], [1.325, 6.22, 23.062], [0.191, -0.698, 16.7], [3.074, 7.34, 23.352], [6.676, 6.23, 18.351], [6.575, 8.71, 24.823], [-0.426, 8.707, 24.819], [3.403, 4.912, 15.058], [1.325, 0.971, 23.06], [5.157, 5.401, 19.916], [2.985, -0.456, 21.181], [3.073, 5.9, 24.88], [4.716, 3.575, 20.676], [8.326, 0.974, 23.061], [3.165, 7.448, 21.206], [3.106, 2.22, 21.285], [1.181, 3.304, 20.755], [3.074, 2.091, 23.35], [3.277, 5.915, 18.923], [4.063, 7.817, 18.768], [1.468, 8.68, 20.688], [1.325, 4.751, 24.454], [4.824, 3.506, 22.866], [3.074, 0.651, 24.876], [3.076, 8.709, 24.825], [6.358, -0.233, 18.212], [6.574, 0.652, 24.874], [8.323, 8.751, 22.865], [2.516, 4.446, 17.506], [4.835, 8.528, 20.67], [8.326, 3.5, 22.864], [-0.425, 0.649, 24.879], [-0.382, 7.576, 21.174], [-0.311, 3.364, 17.265], [7.464, -0.597, 16.582], [8.325, 4.754, 24.448], [6.614, 8.343, 18.949], [-0.424, 7.337, 23.347], [1.327, 3.5, 22.869], [-0.084, 4.98, 21.347], [7.535, 4.357, 18.292], [2.075, -0.671, 18.84], [-0.7, 8.594, 14.691], [0.192, 4.187, 19.074], [1.082, 1.014, 14.59], [3.226, 0.814, 19.759], [3.228, 2.245, 15.82], [4.104, 3.936, 16.402], [5.028, 7.83, 16.024], [4.62, 0.92, 12.402], [1.472, 1.673, 19.527], [-0.034, 5.469, 16.836], [0.795, 9.658, 15.0], [7.181, 3.025, 17.203], [8.403, 6.504, 19.607], [-0.29, 5.927, 19.857], [1.576, 5.566, 15.943], [2.477, 9.011, 15.317], [4.895, 5.398, 17.475], [1.33, 6.893, 19.402], [3.568, 2.095, 11.591], [6.888, 1.74, 18.37], [2.001, 2.299, 12.354], [1.096, 6.202, 14.174], [3.745, 8.568, 16.864], [5.834, 3.202, 16.122]]}, "run_times": ["melt and quench of 2 cells with the learned potential PET-MAD, 64 runs (171 atoms): 3,231 to 6,951 s each on 4 vCPUs (AMD EPYC).", "r²SCAN relaxation, 127 runs (171 atoms): 97 to 907 s each on 16 vCPUs (AMD EPYC, Intel Xeon).", "HSE06 single point, 4 runs (171 atoms): 388 to 1,281 s each on 16 vCPUs (AMD EPYC, Intel Xeon)."]}